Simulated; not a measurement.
{"formula": "PtSeCl", "space_group": "P4_2/mmc", "property": "Bader charges", "method": {"name": "r²SCAN, with Bader's analysis of the density", "program": "our DFT code", "known_error": "In our tests on over 100 crystals, our DFT code's and VASP's mean charges of an element differed by 0.01 e in the median, and by about 0.3 e at most, in perchlorates, where our DFT code's match a calculation with all the electrons."}, "notes": ["A Bader charge is not an oxidation state: in a salt it's usually smaller, and in an alloy it also counts how the atoms share the space.", "Our own script averages the atoms' charges, and gives any maximum of the density on a bond between two like atoms of a non-metal or metalloid to those atoms.", "Electrons between the atoms, as in an electride, count as an atom's unless the density has a maximum there.", "The values leave out spin–orbit coupling."], "values": {"mean_charges_e": {"Pt": 0.34, "Se": 0.07, "Cl": -0.4}, "mean_basin_volumes_Å3": {"Pt": 18.0, "Se": 23.2, "Cl": 28.9}}, "structure": {"cell": {"a": 7.193, "c": 5.448}, "sites": [["Pt", "4j", 0.2508, 0, 0], ["Se", "4l", 0.2253, 0, 0.5], ["Cl", "4k", 0.2278, 0.5, 0.5]], "relaxed_in": "r²SCAN", "starting_structure": "a calculated one, made by putting other elements into a structure from the Materials Project or the Crystallography Open Database and relaxing it with the learned potential PET-OMat"}, "ground_state": {"method": "r²SCAN", "program": "our DFT code", "energy_above_hull_meV_per_atom": 0, "magnetic_order": "none"}, "run_times": {"this_property": ["Our DFT code, r²SCAN single point with Bader charges (12 atoms, 300 k-points): 47 s on 4 vCPUs (Intel Xeon)."]}}